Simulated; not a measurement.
{"material": "amorphous SiO₂/largely crystalline HfO₂ with an oxide layer of 75% Ga and 25% La", "family": "dipole layers between amorphous silica and largely crystalline hafnia", "design": {"dopant": "Ga", "codopant": "La", "share": 25}, "added_cations_1e14_per_cm2": {"Ga": 5.44, "La": 1.81}, "method": "Learned potentials made this structure. NEP89 quenched the two films, and PET-MAD relaxed them, and then, with every mass set to 25 u, melted the middle of the stack at 5000 K, held it at 3200 K for 4.5 ps, cooled it to 1400 K in 9 ps and then to 100 K, and relaxed it. r²SCAN at 500 eV (PAW, Γ point, dipole correction) then relaxed it for up to 12 steps, towards 0.12 eV/Å. Atoms tagged 0 stayed where the potentials put them, and those tagged 2 moved as one body. The undoped stacks' and crystalline oxides' values were calculated beforehand in the DFT code, with the same PAW files. A threshold shift is the vacuum step of a blank, which is the same stack with a layer of HfO₂, less this stack's.", "check_against_measurements": "This method missed its check: for six elements, differences between mean shifts were 0.32 V off, where 0.25 was allowed and predicting no change gives 0.44. That supports a large change's direction, and not its size. The other quantities are unchecked. No measured shift was compared for Ga.", "limits": "There is no silicon channel, gate metal or fixed charge, and the layer was put at the interface by hand. The potentials have no explicit long-range electrostatics. PET-MAD's energies favour large dipoles more than r²SCAN's do, so it probably exaggerates differences between layers. The slab's free faces can set its gap. The melt's height is fixed by an assumed volume for each oxide, which the added thickness mostly repeats.", "note": "This is one small glass. Its step scatters from glass to glass by 0.6 to 1.2 V, depending on the layer, so only the mean of many is a prediction. A state's shares are as the DFT code divides it among the atoms, and another division would give other shares.", "zero_of_the_shifts": "The blank only adds HfO₂ to HfO₂, which should shift nothing, yet its vacuum step lies 0.26 ± 0.05 V from that of the stack with no layer, for an unknown cause. So the zero of these shifts is unsure by about that much, and those from the blank were mostly more negative than the measured ones. This layer's mean shift is negative from the blank and positive from the stack with no layer, so the calculation doesn't show which way it moves a threshold.", "threshold_shift_of_all_cells_V": {"mean": -0.151, "standard_error": 0.07, "cells": 128, "mean_from_the_stack_with_no_layer": 0.114}, "r2SCAN": {"vacuum_step_hafnia_less_silica_eV": -2.237, "slab_gap_eV": 3.647, "highest_filled_state_shares": {"O": 0.96, "Si": 0.03, "Hf": 0.0, "Ga": 0.01, "La": 0.0}, "lowest_empty_state_shares": {"O": 0.49, "Si": 0.01, "Hf": 0.13, "Ga": 0.21, "La": 0.16}, "threshold_shift_V": 0.547, "largest_force_left_eV_per_angstrom": 0.11, "dopants": {"Ga": {"effective_coordination_number": 3.87, "oxygen_bond_angstrom": 1.848, "share_of_its_oxygens_on_Si": 0.32, "share_of_its_oxygens_on_Hf": 0.64}, "La": {"effective_coordination_number": 4.19, "oxygen_bond_angstrom": 2.41, "share_of_its_oxygens_on_Si": 0.33, "share_of_its_oxygens_on_Hf": 0.56}}, "Si_O_Si_bridges": 43, "oxygens_on_one_Si": 10, "O_O_bonds": 0}, "structure_from_the_learned_potentials": {"cell_angstrom": [10.5, 10.5, 29.0], "elements": "O O O O O O O O O Si O O Si Si O Si Si Si O O O O O O O Si O O O O O Si O O O O O O O O O O Si Si Si O Si O O O Si O O O Si Si O O Si Si Si O Si O Si Si O O Si O Si Si O Hf O O O O O O O Hf Hf O O O Hf Hf O Hf O O O Hf Hf O Hf O O O Hf O O O O O O Hf O O O O Hf O O Hf O Hf Hf O O O O Hf O Hf O O O O O Hf O Hf Hf O Hf Hf O Hf O Hf O O O Ga Ga O O O O O O O Ga Ga O O La O La O Ga Ga", "tags": "10010001001010111010110111011000110111100011001000000010111011111011000022212112122111212112221111111212121121222111112212211211122222122122212211111111111111111111", "positions_angstrom": [[2.395, 2.645, 10.292], [7.977, 2.748, 7.069], [0.426, 9.484, 7.651], [1.347, 0.262, 18.083], [2.584, 2.646, 5.941], [4.185, 0.449, 6.402], [9.515, 9.741, 5.464], [1.745, 5.811, 10.206], [2.039, 4.202, 7.968], [7.746, 1.691, 8.264], [0.414, 9.558, 12.379], [6.371, 1.012, 7.807], [2.694, 1.235, 9.651], [0.568, 9.525, 6.025], [5.295, 5.664, 13.697], [5.282, 5.047, 9.895], [1.672, 6.843, 14.454], [9.56, 9.828, 8.439], [6.627, 10.424, 10.388], [1.297, 8.131, 5.527], [8.512, 6.308, 10.22], [4.289, 0.891, 9.679], [8.597, 4.931, 5.827], [8.862, 8.169, 12.065], [7.676, 2.174, 9.825], [1.378, 5.676, 11.809], [0.085, 3.268, 6.439], [5.58, 6.303, 10.924], [5.527, 8.024, 12.954], [8.351, 9.051, 7.683], [9.152, 0.88, 8.269], [5.559, 10.349, 7.06], [4.136, 2.514, 13.156], [10.237, 5.76, 12.009], [2.138, 6.81, 7.703], [1.986, 0.142, 10.655], [9.768, 9.342, 9.941], [6.723, 2.017, 12.252], [1.914, 6.854, 12.827], [9.245, 4.48, 8.411], [2.243, 1.184, 8.094], [7.773, 6.522, 7.778], [8.861, 6.575, 11.755], [4.623, 9.31, 12.501], [9.147, 3.828, 6.903], [1.614, 5.299, 5.644], [5.557, 1.72, 13.36], [8.038, 7.598, 5.442], [1.598, 0.23, 5.692], [6.657, 4.666, 9.038], [1.607, 3.85, 6.449], [4.051, 5.562, 8.961], [10.165, 6.702, 6.807], [6.602, 9.758, 5.92], [7.428, 1.162, 11.074], [1.216, 6.734, 6.368], [2.059, 4.352, 12.446], [2.313, 8.166, 15.147], [5.175, 10.041, 9.761], [2.69, 1.112, 6.524], [5.956, 6.498, 12.469], [0.062, 6.834, 14.728], [9.549, 9.527, 11.523], [4.555, 9.096, 10.892], [1.802, 10.377, 12.25], [8.066, 5.465, 8.959], [4.878, 3.83, 10.829], [8.732, 0.42, 11.731], [8.619, 6.443, 6.406], [5.19, 9.317, 8.292], [2.451, 5.576, 8.716], [8.099, 9.102, 6.071], [5.563, 3.769, 21.741], [4.093, 7.27, 23.128], [2.797, 2.022, 23.503], [3.799, 9.832, 17.455], [5.24, 9.019, 23.554], [6.954, 5.466, 19.844], [4.163, 5.425, 19.654], [8.092, 3.771, 21.551], [7.561, 6.115, 12.625], [6.679, 5.519, 22.032], [1.429, 2.022, 22.028], [4.286, 8.952, 19.723], [9.506, 2.074, 19.617], [1.602, 7.235, 17.944], [1.43, 9.021, 22.026], [0.439, 5.506, 18.28], [10.491, 2.019, 23.555], [2.979, 0.094, 19.36], [1.701, 8.935, 19.876], [2.798, 9.024, 23.501], [2.796, 5.525, 23.502], [4.093, 0.269, 23.131], [8.383, 3.774, 19.429], [6.969, 2.108, 19.917], [3.097, 3.609, 19.447], [5.383, 8.258, 15.871], [1.732, 3.896, 17.981], [7.916, 9.207, 15.444], [5.619, 8.956, 18.157], [2.843, 7.271, 21.544], [6.977, 9.037, 19.833], [5.238, 5.518, 23.554], [9.152, 0.9, 17.537], [8.047, 5.522, 23.508], [1.342, 2.261, 16.039], [9.064, 7.609, 15.703], [0.313, 3.772, 21.742], [9.287, 1.578, 14.808], [0.314, 7.272, 21.741], [10.491, 9.021, 23.554], [9.344, 7.271, 23.134], [9.384, 9.127, 19.279], [1.688, 2.06, 19.814], [5.58, 5.43, 18.215], [7.01, 3.643, 17.873], [0.457, 8.942, 18.063], [4.092, 3.768, 23.132], [8.093, 0.271, 21.549], [4.491, 3.534, 17.896], [8.049, 2.023, 23.509], [8.094, 7.27, 21.55], [0.455, 2.141, 18.026], [1.657, 5.555, 19.916], [6.68, 2.021, 22.034], [9.68, 3.905, 17.677], [9.564, 7.102, 17.643], [2.322, 5.549, 15.204], [2.843, 0.271, 21.545], [5.565, 0.271, 21.742], [9.346, 0.269, 23.132], [0.314, 0.271, 21.738], [1.428, 5.522, 22.028], [3.033, 7.217, 19.477], [5.24, 2.02, 23.558], [6.681, 9.02, 22.031], [8.185, 0.407, 19.337], [5.567, 7.27, 21.741], [9.343, 3.77, 23.135], [8.049, 9.023, 23.507], [8.25, 7.287, 19.41], [2.84, 3.771, 21.547], [10.49, 5.521, 23.556], [5.341, 0.107, 13.18], [3.61, 8.347, 16.31], [8.962, 0.097, 15.873], [3.051, 9.533, 12.864], [6.042, 2.319, 14.808], [9.484, 5.565, 19.672], [4.184, 1.718, 19.49], [6.82, 7.222, 18.0], [1.576, 1.225, 13.148], [6.452, 0.402, 18.058], [3.349, 3.328, 11.655], [0.588, 1.604, 14.565], [4.257, 7.152, 17.827], [10.364, 9.308, 16.205], [7.661, 3.731, 15.612], [7.735, 6.139, 15.387], [3.56, 3.789, 15.311], [5.453, 5.117, 16.207], [5.912, 6.625, 15.215], [5.713, 2.129, 18.479]]}, "structure_after_r2SCAN": {"cell_angstrom": [10.5, 10.5, 29.0], "elements": "O O O O O O O O O Si O O Si Si O Si Si Si O O O O O O O Si O O O O O Si O O O O O O O O O O Si Si Si O Si O O O Si O O O Si Si O O Si Si Si O Si O Si Si O O Si O Si Si O Hf O O O O O O O Hf Hf O O O Hf Hf O Hf O O O Hf Hf O Hf O O O Hf O O O O O O Hf O O O O Hf O O Hf O Hf Hf O O O O Hf O Hf O O O O O Hf O Hf Hf O Hf Hf O Hf O Hf O O O Ga Ga O O O O O O O Ga Ga O O La O La O Ga Ga", "tags": "10010001001010111010110111011000110111100011001000000010111011111011000022212112122111212112221111111212121121222111112212211211122222122122212211111111111111111111", "positions_angstrom": [[2.322, 2.546, 10.301], [7.977, 2.748, 7.069], [0.426, 9.484, 7.651], [1.221, -0.358, 18.029], [2.584, 2.646, 5.941], [4.185, 0.449, 6.402], [9.515, 9.741, 5.464], [1.724, 5.771, 10.19], [2.039, 4.202, 7.968], [7.746, 1.691, 8.264], [0.376, 9.494, 12.38], [6.371, 1.012, 7.807], [2.678, 1.158, 9.648], [0.568, 9.525, 6.025], [5.298, 5.432, 13.616], [5.273, 5.002, 9.878], [1.656, 6.451, 14.445], [9.56, 9.828, 8.439], [6.614, 10.361, 10.396], [1.297, 8.131, 5.527], [8.468, 6.316, 10.222], [4.276, 0.838, 9.734], [8.597, 4.931, 5.827], [8.837, 8.142, 12.053], [7.653, 2.146, 9.836], [1.324, 5.552, 11.765], [0.085, 3.268, 6.439], [5.599, 6.214, 10.934], [5.416, 7.869, 12.961], [8.351, 9.051, 7.683], [9.152, 0.88, 8.269], [5.559, 10.349, 7.06], [4.098, 2.371, 13.075], [10.19, 5.697, 11.964], [2.138, 6.81, 7.703], [1.979, 0.021, 10.615], [9.768, 9.31, 9.931], [6.693, 1.92, 12.269], [1.895, 6.662, 12.838], [9.245, 4.48, 8.411], [2.243, 1.184, 8.094], [7.773, 6.522, 7.778], [8.834, 6.551, 11.751], [4.554, 9.13, 12.444], [9.147, 3.828, 6.903], [1.614, 5.299, 5.644], [5.483, 1.529, 13.291], [8.038, 7.598, 5.442], [1.598, 0.23, 5.692], [6.657, 4.666, 9.038], [1.607, 3.85, 6.449], [4.051, 5.562, 8.961], [10.165, 6.702, 6.807], [6.602, 9.758, 5.92], [7.413, 1.108, 11.059], [1.216, 6.734, 6.368], [1.942, 4.19, 12.373], [2.189, 7.793, 15.194], [5.161, 9.986, 9.772], [2.69, 1.112, 6.524], [5.942, 6.39, 12.481], [0.052, 6.28, 14.728], [9.522, 9.489, 11.503], [4.532, 8.968, 10.834], [1.799, 10.241, 12.198], [8.066, 5.465, 8.959], [4.834, 3.757, 10.764], [8.73, 0.392, 11.715], [8.619, 6.443, 6.406], [5.19, 9.317, 8.292], [2.451, 5.576, 8.716], [8.099, 9.102, 6.071], [5.448, 3.133, 21.674], [3.979, 6.633, 23.062], [2.683, 1.386, 23.437], [3.71, 9.271, 17.454], [5.125, 8.383, 23.487], [6.84, 4.834, 19.791], [4.04, 4.8, 19.586], [7.978, 3.134, 21.484], [7.568, 6.119, 12.677], [6.565, 4.883, 21.965], [1.314, 1.386, 21.962], [4.166, 8.326, 19.7], [9.377, 1.448, 19.557], [1.486, 6.6, 17.888], [1.316, 8.385, 21.96], [0.32, 4.891, 18.222], [10.376, 1.383, 23.488], [2.866, -0.523, 19.295], [1.578, 8.308, 19.808], [2.684, 8.388, 23.434], [2.682, 4.889, 23.436], [3.978, -0.367, 23.064], [8.262, 3.16, 19.371], [6.839, 1.489, 19.852], [2.973, 2.992, 19.377], [5.342, 7.718, 15.912], [1.617, 3.293, 17.911], [7.835, 8.582, 15.302], [5.512, 8.343, 18.138], [2.729, 6.635, 21.477], [6.868, 8.406, 19.783], [5.123, 4.882, 23.487], [9.006, 0.314, 17.445], [7.933, 4.886, 23.441], [1.138, 1.668, 16.022], [8.986, 7.011, 15.62], [0.198, 3.135, 21.675], [9.159, 0.993, 14.732], [0.2, 6.635, 21.674], [10.377, 8.385, 23.487], [9.229, 6.634, 23.067], [9.265, 8.524, 19.192], [1.571, 1.444, 19.754], [5.464, 4.816, 18.164], [6.883, 3.043, 17.828], [0.351, 8.314, 17.992], [3.977, 3.132, 23.065], [7.979, -0.366, 21.483], [4.378, 2.918, 17.834], [7.935, 1.386, 23.442], [7.98, 6.633, 21.483], [0.338, 1.513, 17.959], [1.534, 4.919, 19.855], [6.566, 1.385, 21.967], [9.549, 3.289, 17.616], [9.453, 6.501, 17.58], [2.392, 5.18, 15.149], [2.728, -0.365, 21.478], [5.45, -0.365, 21.675], [9.231, -0.367, 23.066], [0.2, -0.366, 21.671], [1.314, 4.886, 21.961], [2.913, 6.6, 19.414], [5.125, 1.384, 23.492], [6.566, 8.384, 21.964], [8.08, -0.206, 19.263], [5.452, 6.634, 21.674], [9.228, 3.134, 23.069], [7.934, 8.387, 23.44], [8.145, 6.671, 19.341], [2.726, 3.135, 21.48], [10.376, 4.885, 23.49], [5.276, -0.057, 13.072], [3.553, 7.805, 16.277], [8.85, -0.515, 15.784], [2.989, 9.336, 12.83], [5.882, 1.943, 14.822], [9.37, 4.946, 19.615], [4.066, 1.103, 19.428], [6.71, 6.593, 17.96], [1.602, 1.075, 13.14], [6.346, -0.222, 18.004], [3.317, 3.265, 11.602], [0.446, 1.112, 14.483], [4.141, 6.563, 17.782], [10.233, 8.718, 16.16], [7.671, 3.118, 15.611], [7.681, 5.495, 15.425], [3.454, 3.283, 15.303], [5.302, 4.589, 16.156], [5.88, 6.083, 15.241], [5.59, 1.504, 18.406]]}, "run_times": ["melt and quench of 2 cells with the learned potential PET-MAD, 64 runs (164 atoms): 2,254 to 5,695 s each on 4 vCPUs (AMD EPYC, Intel Xeon).", "r²SCAN relaxation, 128 runs (164 atoms): 129 to 1,368 s each on 16 vCPUs (AMD EPYC, Intel Xeon).", "HSE06 single point, 4 runs (164 atoms): 398 to 776 s each on 16 vCPUs (AMD EPYC)."]}